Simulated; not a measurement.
{"formula": "GaF3", "space_group": "Pm-3m", "property": "electric field gradients and quadrupole couplings", "method": {"name": "r²SCAN", "program": "dft", "known_error": "In our tests on 74 crystals, 83 quadrupole couplings of various elements lay typically 10% from the measured ones, and within 25% four times in five, though small ones can be far off."}, "notes": ["The gradients are for atoms at rest. Vzz is the tensor's principal value of largest size.", "The remaining notes are on the crystal's structure and ground state.", "The gap of a halide in r²SCAN is typically 25 to 35% too narrow, by our tests."], "structure": {"cell": {"a": 3.76}, "sites": [["Ga", "1a", 0, 0, 0], ["F", "3d", 0.5, 0, 0]], "relaxed_in": "r²SCAN", "starting_structure": "a calculated one from the Open Quantum Materials Database"}, "values": {"sites": {"Ga": {"Vzz_1e21_V_per_m2": 0.0}, "F": {"Vzz_1e21_V_per_m2": 16.8, "asymmetry": 0.0, "Vzz_axis": "along ⟨100⟩ (towards a neighbouring Ga)"}}}, "ground_state": {"method": "r²SCAN", "program": "dft", "energy_above_hull_meV_per_atom": 29, "magnetic_order": "none"}, "notes_on_the_results": {"notes": ["Among the atoms of F, Vzz lies along 3 different directions.", "By Löwdin's projections, F's p orbital along the axis of Vzz holds 1.73 electrons, and the two across it 1.95 each on average. These counts move charge from anions to cations, so they compare only between sites with like neighbours, and to about 0.03 electron. In our tests such counts followed large changes of a gradient, but not always those of about 10%.", "The remaining notes are on the crystal's structure and ground state.", "The crystal's relaxation began in space group P321 with 12 atoms in the primitive cell, and ended within 0.03 Å of the higher symmetry of space group Pm-3m.", "The crystal lies 29 meV per atom above another structure of this formula, a measured one (COD 8100893) in space group R-3c."]}, "run_times": {"this_property": ["r²SCAN single point with electric field gradients (4 atoms, 686 k-points): 2 s on 4 vCPUs (Intel Xeon).", "r²SCAN single point (4 atoms, 686 k-points): 3 s on 4 vCPUs (Intel Xeon).", "Together these used 20 vCPU-seconds."]}}